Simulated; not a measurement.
{"formula": "SrGaSi", "space_group": "P6_3/mmc", "property": "orbital make-up of the electronic states", "method": {"name": "r²SCAN, with Löwdin's projections of the states", "program": "our DFT code", "known_error": "In our tests on 61 crystals, our DFT code and VASP agreed within 0.05 eV on a centre and 1 point on a share nine times in ten, but another choice of orbitals often changes a share by 10 to 60% of itself, and typically moves a centre by 0.1 eV, or by 0.3 for an early metal's d and 0.7 for a metal's p."}, "notes": ["Our DFT code projects the states on free atoms' orbitals, made orthogonal by Löwdin's method, and our own script averages over energy, so counts and shares are approximate.", "A shell's centre is the mean energy of the middle 80% of its filled states, over all its element's atoms, and its marks are the means around their 10% and 90% points. Its count includes its share of the bonds, so a formally empty shell has one too.", "Energies are from the Fermi level, and states are counted down to −17 eV. A shell may have gaps between its marks, so its centre is a mean and needn't be a level. Weight in a distant band can pull a mark far out, and the centre too.", "Densities of states are of both spins, and are converged to about 5%, except beside narrow peaks and in dips. Those at the Fermi level are averaged over about 0.1 eV, so beside a steep edge they take in its tail.", "The rest of the states lies in shells that aren't named, such as most elements' outer s, or in no orbital, as between the atoms. Most metals' empty p shells aren't projected on, so their neighbours' counts and shares take in part of that weight.", "The empty d shell of Sr is projected on for the shares, and not for the counts.", "The d shell of Sr is wide enough to take in part of the neighbours' states, so its weight at the Fermi level can be too high."], "structure": {"cell": {"a": 4.176, "c": 18.978}, "sites": [["Sr", "2a", 0, 0, 0], ["Sr", "2b", 0, 0, 0.25], ["Ga", "4f", "1/3", "2/3", 0.1288], ["Si", "4f", "1/3", "2/3", 0.6219]], "relaxed_in": "r²SCAN", "starting_structure": "a calculated one from the Alexandria database"}, "values": {"filled_shells": {"Ga 4s": {"electrons_per_atom": 1.1, "centre_eV": -7.71, "lower_mark_eV": -10.3, "upper_mark_eV": -4.1}, "Ga 4p": {"electrons_per_atom": 2.7, "centre_eV": -3.3, "lower_mark_eV": -8.5, "upper_mark_eV": -0.6}, "Si 3p": {"electrons_per_atom": 3.3, "centre_eV": -3.21, "lower_mark_eV": -7.0, "upper_mark_eV": -1.5}}, "states_at_the_fermi_level_per_eV_per_atom": 0.34, "mean_states_per_eV_per_atom_in_ranges_from_the_fermi_level": {"−1.5 to 0 eV": 0.24, "−0.3 to 0 eV": 0.34, "0 to 0.3 eV": 0.36, "0 to 1.5 eV": 0.41}, "shares_at_the_fermi_level_percent": {"Sr 4d": 51, "Ga 4p": 24, "Si 3p": 16, "Ga 4s": 2, "the rest": 7}, "states_at_the_fermi_level_per_eV_per_atom_of_its_element": {"Sr 4d": 0.52, "Ga 4s": 0.025, "Ga 4p": 0.24, "Si 3p": 0.16}}, "ground_state": {"method": "r²SCAN", "program": "our DFT code", "energy_above_hull_meV_per_atom": 0, "magnetic_order": "none"}, "notes_on_the_results": {"notes": ["Within 1.5 eV of the Fermi level the density of states, per eV and atom and averaged over about 0.1 eV, is highest (0.53) at the upper end of that range. Within 1.5 eV of the Fermi level it is lowest (0.097) at −1.35 eV."]}, "run_times": {"this_property": ["Our DFT code, r²SCAN single point with density of states, 2 runs (12 atoms, 300 k-points, 1,296-point k-mesh for the density of states): 24 to 30 s each on 16 vCPUs (Intel Xeon).", "Of these, the runs added for the analysis of the shells (methods run: r²SCAN) used 8.0 vCPU-minutes.", "Of these, the runs added for the analysis of the Fermi level (methods run: r²SCAN) used 6.4 vCPU-minutes.", "A calculation may also rest on runs that weren't added for it."]}}